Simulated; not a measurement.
{"formula": "C3H11N6O3PS2", "space_group": "P-1", "property": "band gap under pressure", "method": {"name": "r²SCAN+rVV10, from cells of slightly less and more volume with the shape and atoms relaxed, at 0 K", "program": "dft", "known_error": "In our tests of r²SCAN on nine mostly stiff crystals without moments, the gap's dE/d ln V was on average 1.0 eV from the measured one and its dE/dP 7 meV per GPa, though a soft crystal's error per GPa can be many times that."}, "notes": ["Its molecules, chains or layers are only weakly bound to one another, so the modulus, and any slope per GPa, is rough.", "The remaining notes are on the crystal's structure and ground state.", "In a crystal of molecules, the gap in r²SCAN+rVV10 was typically 35 to 45% narrower than by G₀W₀ in our tests."], "caution": "Some of these results are doubtful; see the notes after them.", "structure": {"cell": {"a": 4.863, "b": 9.792, "c": 11.898, "alpha": 70.41, "beta": 86.43, "gamma": 79.7}, "sites": [["C", "2i", 0.0973, 0.2576, 0.0864], ["C", "2i", 0.1386, 0.588, 0.2251], ["C", "2i", 0.2612, 0.4887, 0.6461], ["H", "2i", 0.0589, 0.5831, 0.7662], ["H", "2i", 0.0878, 0.909, 0.9178], ["H", "2i", 0.1515, 0.1448, 0.9664], ["H", "2i", 0.3434, 0.7956, 0.7532], ["H", "2i", 0.2838, 0.7672, 0.2295], ["H", "2i", 0.3159, 0.4193, 0.072], ["H", "2i", 0.316, 0.1933, 0.2861], ["H", "2i", 0.4175, 0.9229, 0.6287], ["H", "2i", 0.3944, 0.3405, 0.9599], ["H", "2i", 0.4158, 0.3766, 0.5358], ["H", "2i", 0.477, 0.7431, 0.6401], ["P", "2i", 0.1549, 0.2145, 0.6776], ["O", "2i", -0.0219, 0.2652, 0.1825], ["O", "2i", 0.3234, 0.5548, 0.1586], ["O", "2i", 0.4055, 0.5859, 0.6037], ["N", "2i", 0.0696, 0.4961, 0.7346], ["N", "2i", 0.0348, 0.1644, 0.035], ["N", "2i", 0.1297, 0.7046, 0.2634], ["N", "2i", 0.2825, 0.372, 0.6072], ["N", "2i", 0.2896, 0.3423, 0.0357], ["N", "2i", 0.4857, 0.8172, 0.6836], ["S", "2i", 0.0551, 0.1313, 0.5609], ["S", "2i", 0.4057, 0.0811, 0.8112]], "relaxed_in": "r²SCAN+rVV10", "starting_structure": "a calculated one from the Materials Cloud three-dimensional crystals database, as copied in the data set Massive Atomic Diversity"}, "values": {"gap_slope_with_pressure_meV_per_GPa": -54.0, "gap_slope_with_log_volume_eV": 0.85, "least_direct_gap_slope_with_log_volume_eV": 0.84, "hydrostatic_bulk_modulus_GPa": 15.8}, "ground_state": {"method": "r²SCAN+rVV10", "program": "dft", "energy_above_hull_meV_per_atom": 54, "band_gap_eV": 3.9, "magnetic_order": "none"}, "notes_on_the_results": {"notes": ["With 2% less and more volume (steps of 0.02 in ln V), and the shape and atoms relaxed, the pressure changes by +0.34 and −0.29 GPa, which is a bulk modulus of 15.8 GPa. Each 1% of volume changes a by 0.36%, b by 0.20% and c by 0.40%, and the angles too.", "The r²SCAN+rVV10 gap changes by −19 meV when squeezed and by +15 meV when stretched, so dE/d ln V is 0.85 eV and dE/dP is −54.0 meV per GPa.", "The least direct gap changes by −19 meV when squeezed and by +15 meV when stretched, so its dE/d ln V is 0.84 eV and its dE/dP is −53.4 meV per GPa.", "A slope of under 1 eV in the volume is within the method's error, so even its sign is unsure."]}, "run_times": {"this_property": ["r²SCAN+rVV10 relaxation in a fixed cell, 11 runs (52 atoms, 84 k-points): from 37 s (1 step) to 3.0 min (8 steps) on 16 vCPUs (Intel Xeon), summing to 17 min.", "r²SCAN+rVV10 single point with band energies, 3 runs (52 atoms, 24 k-points): from 15 s (bands at 51 k-points) to 21 s (bands at 48 k-points) on 16 vCPUs, summing to 52 s.", "Together these used 4.7 vCPU-hours."]}}